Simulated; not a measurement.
{"property": "migration barrier of a dopant or an impurity", "host": "YF3", "host_structure": "orthorhombic", "guest": "As", "defect": "interstitial As", "charge": -1, "unpaired_electrons": 0, "choice_of_charge": "A rough first look in r²SCAN tried the charges +5, +3, +1 and −1. This one was taken as the lowest of those over part of the gap. It needn't be the stable one at a given Fermi level.", "definition": "The highest point of the lowest path that was found on which the guest can travel without end in at least one direction, counted from the defect's lowest form (a form is a relaxed local minimum), at a fixed charge and spin. As for diffusion in equilibrium, the path needn't pass through that form, though a guest that starts there has to get out of it first. The guest may take a host atom's site while that atom stays beside it (within 3.3 Å for the lowest form, unless the path has a lower one, and about 4.6 Å on the way, or 0.3 Å more in the larger cell). It leaves out the energy to form the defect, and any trapping at others.", "method": "Plane-wave PAW DFT in our DFT code, on the host's r²SCAN lattice, with the supercell fixed and all atoms free. Forms were relaxed from many starts and joined by climbing-image elastic bands, in r²SCAN at 420 eV, in 64 sites with one mean-value k-point. The search then went on from its low forms and hops in 256 sites with the Γ point. In all it took 177 relaxations and 125 bands in r²SCAN. r²SCAN's barrier is from single points on the deciding structures, at 520 eV with one mean-value k-point. HSE06's adds to each of those the change from r²SCAN to HSE06 in the 64-site cell, where both relaxed the forms and the bands. HSE06 had no search of its own. The barrier has no spin polarisation. Single points at 420 eV, with the searches' k-points, then tested the lowest form and the highest saddle against r²SCAN's triplet and, if that lay under 2.5 eV above, against a start with opposite spins. Warnings about magnetism can come from those. A charged cell has a uniform background, and no correction, which would nearly cancel in a barrier. There is no zero-point, thermal, spin–orbit or added dispersion term.", "known_errors": "Against measured barriers of interstitials, r²SCAN missed 13 in covalent semiconductors, mostly silicon, by 0.11 eV on average (at worst 0.75 too low); 5 of H, Li and He in TiO₂, SnO₂ and In₂O₃ by 0.42 eV on average (at worst 1.15 too low); and 10 loosely measured ones, most in nitrides, by 0.43 eV on average (at worst 1.15 too low). HSE06 did about as well. None was of a halogen or in HfO₂, ZrO₂ or Al₂O₃, and a measured barrier can include trapping or be along a harder direction. The search can miss a lower form or path. A second one, with other random starts and twice the effort, moved 3 of 97 barriers by over 0.1 eV. VASP, on the same structures, came within 0.02 eV of 18 r²SCAN barriers of closed-shell defects in hosts with a gap, on average, and 0.11 at worst.", "migration_barrier_eV": {"r2SCAN": 1.05, "HSE06": 0.95}, "r2SCAN_barrier_is_for_travel": "in all three dimensions, to within about 0.05 eV", "directions": {"about": "These are r²SCAN's as relaxed, and those by extent count from form A. Directions and planes are in the conventional cell, and stand for their equivalents, which together may span more dimensions than one path does. All but the lowest had a lighter search, and so are upper bounds.", "r2SCAN_barriers_by_extent_of_travel_eV": {"within the (0 1 0) plane": 1.05, "in all three dimensions": 1.08}, "if_it_never_rests_on_a_host_site": {"r2SCAN_barrier_eV": 0.89, "from_a_form_whose_r2SCAN_energy_is_eV": 0.19, "which_is": "As between the sites. Nearest to the guest are 1 F at 1.98 Å and 1 F at 2.20 Å."}}, "path": {"about": "Structures and energies here are r²SCAN's as relaxed, before the final single points, and energies count from form A. A letter stands for all of a form's copies by symmetry, and a hop may be taken either way. Up to five of the lowest forms are listed, with those on the path. Other atoms than those named may lie well off their sites.", "forms": {"A": {"r2SCAN_energy_eV": 0.0, "is": "As 0.3 Å from a site of F, with a displaced F atom 1.9 Å from it. Nearest to the guest are 1 F at 1.91 Å."}, "B": {"r2SCAN_energy_eV": 0.19, "is": "As between the sites. Nearest to the guest are 1 F at 1.98 Å and 1 F at 2.20 Å."}, "C": {"r2SCAN_energy_eV": 0.35, "is": "As 0.7 Å from a site of F, with a displaced F atom 1.9 Å from it. Nearest to the guest are 1 F at 1.90 Å."}, "D": {"r2SCAN_energy_eV": 0.42, "is": "As 0.7 Å from a site of F, with a displaced F atom 2.0 Å from it. Nearest to the guest are 1 F at 1.97 Å and 1 F at 2.29 Å."}, "E": {"r2SCAN_energy_eV": 0.5, "is": "As between the sites, with a displaced F atom 1.9 Å from it. Nearest to the guest are 1 F at 1.94 Å and 1 F at 2.41 Å."}, "F": {"r2SCAN_energy_eV": 0.58, "is": "As 0.6 Å from a site of F, with a displaced F atom 1.9 Å from it. Nearest to the guest are 1 F at 1.92 Å and 1 F at 2.35 Å."}, "G": {"r2SCAN_energy_eV": 0.7, "is": "As 0.7 Å from a site of F, with a displaced F atom 2.0 Å from it. Nearest to the guest are 1 F at 1.98 Å and 1 F at 2.28 Å."}}, "hops": [{"hop": 1, "between": ["A", "E"], "largest_moves": "F by 3.2 Å and As by 1.3 Å", "r2SCAN_energies_along_it_eV": [0.0, 0.16, 0.33, 0.43, 0.74, 0.86, 0.76, 0.57, 0.5]}, {"hop": 2, "between": ["E", "F"], "largest_moves": "F by 2.1 Å, As by 2.1 Å and F by 1.8 Å", "r2SCAN_energies_along_it_eV": [0.5, 0.58, 0.81, 0.92, 1.05, 1.01, 0.93, 0.89, 0.79, 0.58], "is_the_highest": true}, {"hop": 3, "between": ["F", "G"], "largest_moves": "F by 1.2 Å and As by 0.8 Å", "r2SCAN_energies_along_it_eV": [0.58, 0.59, 0.7, 0.73, 0.7]}, {"hop": 4, "between": ["A", "G"], "largest_moves": "As by 2.1 Å, F by 2.0 Å and F by 1.4 Å", "r2SCAN_energies_along_it_eV": [0.0, 0.05, 0.23, 0.39, 0.56, 0.79, 0.83, 0.8, 0.7]}], "a_sequence_of_hops_that_repeats": [1, 2, 3, 4], "at_the_highest_saddle": "Nearest to the guest are 2 F at 1.98 to 2.15 Å."}, "r2SCAN_as_relaxed_by_sites_in_the_supercell_eV": {"64": 1.04, "256": 1.05, "64, for the larger cell's form and saddle": 1.04}, "structures": {"about": "The cells are the host's r²SCAN ones. The atoms are those within 4.5 Å of the guest, in Å from it, as r²SCAN relaxed them. The saddle needn't lie beside the lowest form.", "space_group": "Pnma (62)", "conventional_cell_ang": [[6.374, 0.0, 0.0], [0.0, 6.862, 0.0], [0.0, 0.0, 4.377]], "supercell_ang": [[12.748, 0.0, -8.754], [-12.748, 0.0, -8.754], [0.0, 13.723, 8.754]], "lowest_form": ["As 0.00 0.00 0.00", "F -0.01 1.91 0.03", "Y 0.81 -0.15 -2.49", "Y -2.58 -0.13 0.84", "Y 0.84 -0.13 2.59", "F 2.24 1.23 1.15", "F 0.97 -2.28 -1.30", "F -1.24 1.20 2.25", "F 2.19 -1.51 1.09", "F -1.21 -1.43 2.23", "F -1.17 1.16 -2.49", "F -1.15 -1.47 -2.46", "F 1.21 2.14 -1.92", "F -2.42 1.97 -0.17", "F -2.25 -2.28 -0.09", "F 3.01 -0.13 -1.60", "F 0.05 -3.51 0.80", "Y -0.97 3.21 -1.61", "F -3.48 -0.18 -1.37", "F 0.95 2.06 3.20", "Y 2.17 3.27 0.17", "Y 3.90 -0.14 0.58", "Y -0.93 -3.54 -1.52", "F 0.27 3.80 1.19", "F 0.95 -2.32 3.18", "Y 2.25 -3.56 0.14", "F 3.02 -0.17 3.09", "F 2.14 -1.53 -3.58", "Y -2.52 -0.16 -3.71"], "highest_saddle": ["As 0.00 0.00 0.00", "F -1.25 -1.49 -0.36", "F 1.58 1.38 0.46", "Y 2.11 -1.43 0.76", "F 0.97 -0.28 2.59", "F -1.85 1.09 -1.77", "F -0.73 2.63 0.59", "Y -1.37 -1.18 2.17", "Y 0.25 2.24 -1.75", "F 0.46 0.20 -2.85", "F -2.81 0.13 0.81", "Y -1.38 -1.17 -2.49", "F 0.47 -2.58 1.77", "F -1.41 0.98 2.91", "Y 0.48 2.22 2.54", "F 2.92 -1.16 -1.48", "F 0.55 -2.43 -2.50", "Y -2.86 2.25 -0.09", "F 1.72 -3.36 -0.33", "F 3.80 0.09 0.77", "F 2.49 2.08 -2.26", "F -2.86 -2.58 0.90", "F 1.71 3.62 -0.42", "F -1.64 -3.46 -1.64", "F -3.61 -1.19 -1.74", "F -1.61 3.57 -1.54", "Y 3.57 2.29 -0.02", "F 2.79 2.38 2.21", "F 3.12 -1.36 2.83"]}, "warnings_in_any_run_including_those_set_aside": {"cutoff_below_recommended": "The cutoff of 420 eV is below the recommended 500 eV.", "changed_orbitals": "An atom's p, d or f electrons moved to other orbitals or atoms between two SCF runs.", "neb_end_point": "The last end point is at least 0.221 eV higher than another geometry on the same side of the energy maximum, so the barrier from this end point is underestimated.", "barrier_in_doubt": "The path is highest at an end point, so it has no barrier, to the accuracy of force_tolerance.", "lost_moment": "An atom or the cell lost its initial magnetic moment."}, "run_times": ["a first look at one charge, with several r²SCAN relaxations side by side, in our DFT code (65 atoms): 131 s on 16 vCPUs (AMD EPYC).", "a stretch of the search, which is many r²SCAN relaxations and elastic bands, in our DFT code, 3 runs (65 to 257 atoms): 6,042 to 6,295 s each on 16 vCPUs (AMD EPYC).", "r²SCAN single point, in our DFT code, 2 runs (65 atoms): 11 to 13 s each on 16 vCPUs (AMD EPYC).", "r²SCAN single point, at the higher cutoff and on the finer mesh, in our DFT code, 7 runs (257 atoms): 79 to 111 s each on 16 vCPUs (AMD EPYC).", "relaxations in r²SCAN and then in HSE06, in our DFT code, 2 runs (65 atoms): 55 to 59 s each on 16 vCPUs (AMD EPYC).", "elastic bands in r²SCAN and then in HSE06, with their ends' relaxations, in our DFT code, 5 runs (65 atoms): 172 to 466 s each on 16 vCPUs (AMD EPYC).", "HSE06 single point, in our DFT code (65 atoms): 35 s on 16 vCPUs (AMD EPYC).", "r²SCAN single points that test a closed shell against spin-polarised states, in our DFT code (257 atoms): 254 s on 16 vCPUs (AMD EPYC).", "r²SCAN and HSE06 single points that test a closed shell against spin-polarised states, in our DFT code, 2 runs (65 atoms): 129 to 135 s each on 16 vCPUs (AMD EPYC)."]}